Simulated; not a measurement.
{"formula": "Li2CdGeBr6", "space_group": "R3", "property": "effective masses", "method": {"name": "r²SCAN+rVV10 without spin–orbit coupling or phonons, as the bare bands' conductivity masses, averaged over each edge's carriers at 300 K", "program": "The DFT code and BoltzTraP2 26.3.1", "known_error": "In our tests against HSE06 with spin–orbit coupling, r²SCAN's mean masses were 8% off for the electrons of 12 semiconductors and 13% off for the holes of nine, which were mostly too light."}, "notes": ["A carrier's mass is the harmonic mean over directions.", "The distance to the next band is the least at one k-point, among the states within 0.1 eV of the edge.", "Coordinates of k are in the reciprocal axes of the conventional cell.", "The remaining notes are on the crystal's structure and ground state.", "The gap of a halide in r²SCAN+rVV10 is typically 25 to 35% too narrow, by our tests."], "values": {"electron_mass_mₑ": 1.0, "electron_masses_by_direction_mₑ": {"in the ab plane": 1.2, "along c": 0.77}, "electron_density_of_states_mass_mₑ": 2.5, "effective_density_of_conduction_states_at_300_K_per_cm3": 9.9e+19, "conduction_bottom_at": "zone-boundary point k = (0.5, 0, 0.5)", "distance_to_the_next_conduction_band_eV": 1.05, "hole_mass_mₑ": 2.4, "hole_masses_by_direction_mₑ": {"in the ab plane": 2.1, "along c": 3.4}, "hole_density_of_states_mass_mₑ": 7.2, "effective_density_of_valence_states_at_300_K_per_cm3": 4.8e+20, "valence_top_at": "zone-boundary point k = (0, 0.5, 1)", "distance_to_the_next_valence_band_eV": 0.72}, "structure": {"cell": {"a": 6.845, "c": 18.909}, "sites": [["Li", "3a", 0, 0, 0], ["Li", "3a", 0, 0, 0.4999], ["Cd", "3a", 0, 0, 0.1906], ["Ge", "3a", 0, 0, 0.6892], ["Br", "9b", 0.0121, 0.3246, 0.5925], ["Br", "9b", 0.0123, 0.6908, 0.0936]], "relaxed_in": "r²SCAN+rVV10", "starting_structure": "a calculated one from the Alexandria database"}, "ground_state": {"method": "r²SCAN+rVV10", "program": "dft", "energy_above_hull_meV_per_atom": 33, "magnetic_order": "none"}, "run_times": {"this_property": ["r²SCAN+rVV10 single point with band energies, 2 runs (10 atoms, 50 k-points): 11 s (bands at 1 k-point) and 17 s (bands at 40 k-points) on 4 vCPUs (Intel Xeon).", "r²SCAN+rVV10 single point with band energies, 4 runs (10 atoms, 50 k-points): from 19 s (bands at 291 k-points) to 29 s (bands at 320 k-points) on 16 vCPUs (Intel Xeon), summing to 95 s.", "BoltzTraP2, band interpolation and Boltzmann transport (10 atoms, 2 bands, 558 irreducible k-points): 6 s on 4 vCPUs (Intel Xeon).", "Together these used 28 vCPU-minutes."]}}